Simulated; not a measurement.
{"material": "amorphous SiO₂/largely crystalline HfO₂ with an oxide layer of 75% Lu and 25% W", "family": "dipole layers between amorphous silica and largely crystalline hafnia", "design": {"dopant": "W", "codopant": "Lu", "share": 75}, "added_cations_1e14_per_cm2": {"Lu": 5.44, "W": 1.81}, "method": "Learned potentials made this structure. NEP89 quenched the two films, and PET-MAD relaxed them, and then, with every mass set to 25 u, melted the middle of the stack at 5000 K, held it at 3200 K for 4.5 ps, cooled it to 1400 K in 9 ps and then to 100 K, and relaxed it. r²SCAN at 500 eV (PAW, Γ point, dipole correction) then relaxed it for up to 12 steps, towards 0.12 eV/Å. Atoms tagged 0 stayed where the potentials put them, and those tagged 2 moved as one body. The undoped stacks' and crystalline oxides' values were calculated beforehand in the DFT code, with the same PAW files. A threshold shift is the vacuum step of a blank, which is the same stack with a layer of HfO₂, less this stack's.", "check_against_measurements": "This method missed its check: for six elements, differences between mean shifts were 0.32 V off, where 0.25 was allowed and predicting no change gives 0.44. That supports a large change's direction, and not its size. The other quantities are unchecked. No measured shift was compared for Lu. No measured shift was compared for W.", "limits": "There is no silicon channel, gate metal or fixed charge, and the layer was put at the interface by hand. The potentials have no explicit long-range electrostatics. PET-MAD's energies favour large dipoles more than r²SCAN's do, so it probably exaggerates differences between layers. The slab's free faces can set its gap. The melt's height is fixed by an assumed volume for each oxide, which the added thickness mostly repeats.", "note": "This is one small glass. Its step scatters from glass to glass by 0.6 to 1.2 V, depending on the layer, so only the mean of many is a prediction. A state's shares are as the DFT code divides it among the atoms, and another division would give other shares.", "zero_of_the_shifts": "The blank only adds HfO₂ to HfO₂, which should shift nothing, yet its vacuum step lies 0.26 ± 0.05 V from that of the stack with no layer, for an unknown cause. So the zero of these shifts is unsure by about that much, and those from the blank were mostly more negative than the measured ones. This layer's mean shift is negative from the blank and positive from the stack with no layer, so the calculation doesn't show which way it moves a threshold.", "threshold_shift_of_all_cells_V": {"mean": -0.104, "standard_error": 0.07, "cells": 127, "mean_from_the_stack_with_no_layer": 0.164}, "r2SCAN": {"vacuum_step_hafnia_less_silica_eV": -0.918, "slab_gap_eV": 3.133, "highest_filled_state_shares": {"O": 0.93, "Si": 0.01, "Hf": 0.03, "Lu": 0.03, "W": 0.0}, "lowest_empty_state_shares": {"O": 0.4, "Si": 0.01, "Hf": 0.04, "Lu": 0.03, "W": 0.52}, "threshold_shift_V": -0.497, "largest_force_left_eV_per_angstrom": 0.113, "dopants": {"Lu": {"effective_coordination_number": 4.81, "oxygen_bond_angstrom": 2.187, "share_of_its_oxygens_on_Si": 0.42, "share_of_its_oxygens_on_Hf": 0.62}, "W": {"effective_coordination_number": 4.85, "oxygen_bond_angstrom": 1.848, "share_of_its_oxygens_on_Si": 0.1, "share_of_its_oxygens_on_Hf": 0.6}}, "Si_O_Si_bridges": 41, "oxygens_on_one_Si": 14, "O_O_bonds": 0}, "structure_from_the_learned_potentials": {"cell_angstrom": [10.5, 10.5, 29.0], "elements": "O O O O O Si Si O Si Si Si O Si Si O O O Si O Si Si O O Si Si Si O O O O O Si O O O O O O O O Si O O O Si O O O O O O O O Si O O O Si Si O Si Si Si O Si O Si O O O O O Hf O O O Hf O Hf O O O O O O O Hf O O O Hf Hf O O O O Hf O O O O O O Hf Hf O Hf O Hf O O Hf O O Hf Hf O O Hf O Hf O Hf O Hf O Hf O O Hf O Hf O O Hf O O O O O O O Hf Hf Lu O O O Lu O Lu W Lu O O O O O O O O O Lu W Lu O O", "tags": "10101100000011110010110100110001001100111010000101011100101101001011011021122222121211221221222121211111111222211122211221121112221212122121121111111111111111111111111", "positions_angstrom": [[1.623, 2.081, 13.313], [6.463, 9.793, 5.036], [8.555, 6.365, 11.972], [7.145, 3.904, 5.417], [8.322, 4.002, 18.462], [9.368, 0.766, 8.824], [5.062, 9.721, 5.874], [4.737, 3.018, 5.96], [2.286, 0.317, 5.953], [1.471, 7.931, 7.222], [6.609, 5.971, 8.309], [3.157, 4.156, 7.69], [2.11, 7.01, 10.967], [1.582, 0.526, 13.755], [1.166, 8.172, 8.78], [4.812, 9.508, 14.419], [5.326, 6.929, 7.934], [5.747, 4.28, 6.151], [2.498, 6.209, 12.336], [3.699, 2.698, 7.149], [10.431, 8.415, 9.801], [4.858, 2.483, 11.092], [3.79, 0.089, 5.317], [1.697, 2.899, 17.363], [8.681, 3.822, 5.984], [6.807, 9.943, 8.303], [9.988, 9.984, 9.665], [5.78, 7.546, 12.098], [4.597, 8.189, 5.764], [6.177, 4.528, 7.702], [0.676, 4.201, 8.328], [3.841, 2.051, 9.903], [8.748, 3.639, 7.604], [8.982, 10.395, 5.097], [9.166, 7.448, 9.638], [6.985, 5.966, 9.867], [1.889, 9.407, 6.665], [8.011, 6.479, 7.588], [9.792, 2.18, 9.516], [7.73, 0.701, 8.801], [2.16, 4.414, 8.964], [4.516, 2.015, 8.368], [6.556, 3.949, 12.662], [9.978, 0.842, 7.313], [9.97, 1.032, 5.697], [5.452, 10.163, 7.413], [8.366, 7.775, 5.274], [2.636, 3.214, 10.005], [2.732, 6.909, 6.97], [3.14, 8.297, 10.842], [0.962, 0.732, 5.089], [2.316, 10.099, 12.534], [3.155, 0.588, 10.187], [3.333, 9.89, 11.283], [9.45, 2.54, 5.337], [2.49, 1.681, 6.827], [7.577, 9.476, 11.989], [7.912, 9.303, 5.615], [6.217, 8.959, 11.312], [6.403, 9.087, 9.651], [9.066, 6.73, 6.328], [8.541, 6.139, 10.412], [4.341, 6.862, 6.625], [4.889, 5.607, 5.72], [5.399, 2.871, 12.599], [9.337, 5.275, 5.647], [9.733, 3.684, 8.881], [4.908, 9.905, 11.646], [0.046, 7.358, 6.658], [2.214, 5.837, 9.787], [9.296, 4.757, 9.993], [7.828, 9.237, 7.248], [9.625, 9.465, 22.424], [3.937, 2.4, 20.316], [10.467, 0.129, 14.002], [0.238, 0.715, 22.145], [6.956, 7.714, 23.515], [5.805, 2.465, 23.954], [4.366, 2.463, 22.435], [2.997, 9.456, 23.897], [1.788, 9.446, 20.0], [0.553, 5.965, 23.96], [2.433, 4.758, 15.084], [5.806, 5.968, 23.954], [6.16, 4.63, 16.527], [9.528, 0.502, 18.016], [6.957, 4.216, 23.52], [2.996, 5.96, 23.908], [4.323, 9.554, 20.321], [0.238, 4.213, 22.148], [9.622, 2.465, 22.427], [3.056, 7.922, 19.676], [2.96, 0.713, 21.949], [5.485, 4.213, 22.139], [2.996, 2.455, 23.913], [1.518, 2.375, 18.964], [9.624, 5.965, 22.423], [0.923, 1.881, 16.391], [0.553, 2.462, 23.964], [9.286, 5.831, 20.298], [6.747, 1.383, 18.74], [4.999, 5.914, 14.418], [9.513, 9.49, 20.373], [1.888, 6.196, 16.569], [7.415, 4.662, 20.048], [4.204, 6.089, 20.193], [8.541, 0.663, 19.681], [5.487, 7.711, 22.129], [4.368, 5.961, 22.434], [2.963, 7.701, 21.949], [8.244, 2.469, 23.892], [5.664, 6.25, 17.925], [4.169, 3.456, 13.552], [3.837, 5.639, 17.222], [1.705, 7.71, 23.534], [1.703, 4.21, 23.54], [8.213, 4.215, 21.935], [1.839, 5.227, 19.568], [4.391, 4.23, 15.584], [8.213, 0.719, 21.935], [6.954, 0.716, 23.518], [2.348, 0.062, 15.098], [2.578, 0.735, 19.839], [8.244, 9.466, 23.885], [3.527, 4.243, 19.523], [9.411, 2.423, 20.327], [5.476, 10.113, 18.69], [2.96, 4.203, 21.956], [0.554, 9.463, 23.962], [4.37, 9.461, 22.426], [4.749, 8.125, 18.213], [1.705, 0.711, 23.536], [2.692, 7.545, 15.275], [0.241, 7.716, 22.14], [6.955, 2.915, 17.304], [5.805, 9.465, 23.948], [8.245, 5.969, 23.887], [8.39, 2.243, 16.164], [8.215, 7.713, 21.933], [6.883, 6.514, 19.594], [2.147, 7.752, 17.857], [5.483, 0.715, 22.133], [9.768, 0.861, 16.124], [8.491, 7.836, 19.814], [6.888, 5.994, 13.188], [0.662, 7.806, 11.155], [10.355, 6.464, 15.932], [3.508, 0.232, 18.174], [3.948, 7.48, 13.539], [9.394, 9.203, 15.902], [0.031, 4.174, 19.362], [8.928, 7.501, 16.294], [2.227, 4.035, 13.164], [8.181, 7.36, 14.506], [9.422, 7.62, 18.084], [3.298, 3.198, 17.283], [0.879, 4.327, 17.331], [7.211, 7.076, 16.891], [5.681, 1.424, 13.341], [5.702, 4.259, 18.993], [7.206, 9.365, 19.379], [5.556, 10.222, 16.667], [3.278, 9.292, 16.429], [5.823, 0.436, 14.926], [8.849, 9.196, 13.554], [5.533, 2.168, 15.812], [7.532, 0.017, 14.721]]}, "structure_after_r2SCAN": {"cell_angstrom": [10.5, 10.5, 29.0], "elements": "O O O O O Si Si O Si Si Si O Si Si O O O Si O Si Si O O Si Si Si O O O O O Si O O O O O O O O Si O O O Si O O O O O O O O Si O O O Si Si O Si Si Si O Si O Si O O O O O Hf O O O Hf O Hf O O O O O O O Hf O O O Hf Hf O O O O Hf O O O O O O Hf Hf O Hf O Hf O O Hf O O Hf Hf O O Hf O Hf O Hf O Hf O Hf O O Hf O Hf O O Hf O O O O O O O Hf Hf Lu O O O Lu O Lu W Lu O O O O O O O O O Lu W Lu O O", "tags": "10101100000011110010110100110001001100111010000101011100101101001011011021122222121211221221222121211111111222211122211221121112221212122121121111111111111111111111111", "positions_angstrom": [[1.932, 2.102, 13.02], [6.463, 9.793, 5.036], [8.695, 6.435, 11.902], [7.145, 3.904, 5.417], [8.604, 4.211, 18.128], [9.355, 0.779, 8.821], [5.062, 9.721, 5.874], [4.737, 3.018, 5.96], [2.286, 0.317, 5.953], [1.471, 7.931, 7.222], [6.609, 5.971, 8.309], [3.157, 4.156, 7.69], [2.163, 7.089, 10.853], [1.786, 0.59, 13.555], [1.186, 8.211, 8.768], [5.059, 9.652, 14.244], [5.326, 6.929, 7.934], [5.747, 4.28, 6.151], [2.628, 6.311, 12.199], [3.699, 2.698, 7.149], [10.446, 8.447, 9.777], [4.984, 2.592, 10.956], [3.79, 0.089, 5.317], [1.88, 3.008, 17.012], [8.681, 3.822, 5.984], [6.807, 9.943, 8.303], [9.983, 10.005, 9.66], [5.95, 7.589, 12.019], [4.597, 8.189, 5.764], [6.177, 4.528, 7.702], [0.676, 4.201, 8.328], [3.877, 2.117, 9.891], [8.748, 3.639, 7.604], [8.982, 10.395, 5.097], [9.224, 7.444, 9.568], [7.02, 5.97, 9.856], [1.889, 9.407, 6.665], [8.011, 6.479, 7.588], [9.791, 2.183, 9.519], [7.717, 0.714, 8.791], [2.159, 4.437, 8.948], [4.516, 2.015, 8.368], [6.743, 4.068, 12.471], [9.978, 0.842, 7.313], [9.97, 1.032, 5.697], [5.452, 10.163, 7.413], [8.366, 7.775, 5.274], [2.67, 3.282, 10.025], [2.732, 6.909, 6.97], [3.212, 8.341, 10.627], [0.962, 0.732, 5.089], [2.441, 10.024, 12.42], [3.201, 0.658, 10.16], [3.434, 9.899, 11.154], [9.45, 2.54, 5.337], [2.49, 1.681, 6.827], [7.697, 9.569, 11.842], [7.912, 9.303, 5.615], [6.334, 8.989, 11.243], [6.46, 9.023, 9.591], [9.066, 6.73, 6.328], [8.584, 6.152, 10.361], [4.341, 6.862, 6.625], [4.889, 5.607, 5.72], [5.599, 2.977, 12.429], [9.337, 5.275, 5.647], [9.736, 3.678, 8.876], [4.999, 9.912, 11.531], [0.046, 7.358, 6.658], [2.191, 5.887, 9.704], [9.319, 4.75, 9.989], [7.828, 9.237, 7.248], [9.92, 9.663, 22.08], [4.197, 2.601, 19.948], [10.657, 0.288, 13.726], [0.533, 0.913, 21.8], [7.251, 7.913, 23.171], [6.1, 2.663, 23.61], [4.661, 2.661, 22.091], [3.292, 9.654, 23.553], [2.085, 9.654, 19.696], [0.848, 6.163, 23.616], [2.653, 4.884, 14.854], [6.101, 6.166, 23.61], [6.408, 4.801, 16.205], [9.736, 0.693, 17.645], [7.252, 4.414, 23.176], [3.291, 6.158, 23.564], [4.623, 9.745, 19.998], [0.533, 4.411, 21.804], [9.917, 2.663, 22.083], [3.344, 8.128, 19.373], [3.255, 0.911, 21.605], [5.78, 4.411, 21.794], [3.292, 2.654, 23.569], [1.696, 2.46, 18.592], [9.919, 6.163, 22.079], [1.079, 2.072, 15.983], [0.848, 2.66, 23.62], [9.567, 6.018, 19.967], [7.027, 1.605, 18.471], [5.143, 6.045, 14.246], [9.796, 9.676, 20.029], [2.129, 6.31, 16.373], [7.694, 4.844, 19.728], [4.496, 6.29, 19.842], [8.827, 0.847, 19.343], [5.782, 7.909, 21.785], [4.663, 6.159, 22.09], [3.258, 7.899, 21.604], [8.539, 2.667, 23.548], [5.918, 6.452, 17.655], [4.368, 3.541, 13.375], [4.069, 5.7, 17.067], [2.0, 7.908, 23.19], [1.998, 4.408, 23.196], [8.508, 4.413, 21.591], [2.104, 5.394, 19.191], [4.596, 4.306, 15.372], [8.508, 0.917, 21.591], [7.249, 0.914, 23.174], [2.521, 0.148, 14.911], [2.851, 0.94, 19.497], [8.539, 9.664, 23.541], [3.814, 4.46, 19.144], [9.686, 2.613, 19.99], [5.786, 10.354, 18.415], [3.256, 4.401, 21.612], [0.849, 9.661, 23.617], [4.665, 9.659, 22.082], [5.012, 8.31, 17.885], [2.001, 0.909, 23.192], [2.917, 7.656, 15.087], [0.536, 7.914, 21.796], [7.237, 3.124, 16.996], [6.1, 9.663, 23.604], [8.54, 6.167, 23.543], [8.617, 2.483, 15.792], [8.51, 7.911, 21.588], [7.15, 6.693, 19.306], [2.402, 7.912, 17.604], [5.778, 0.913, 21.789], [9.929, 1.036, 15.745], [8.762, 8.024, 19.482], [7.059, 6.066, 13.178], [0.718, 7.889, 11.13], [10.633, 6.587, 15.643], [3.811, 0.412, 17.854], [4.089, 7.586, 13.347], [9.706, 9.324, 15.619], [0.278, 4.333, 19.041], [9.236, 7.642, 16.053], [2.402, 4.108, 12.956], [8.4, 7.492, 14.315], [9.792, 7.784, 17.812], [3.488, 3.272, 16.931], [1.089, 4.448, 17.022], [7.52, 7.238, 16.696], [5.962, 1.526, 13.094], [5.993, 4.438, 18.68], [7.492, 9.557, 19.067], [5.971, 10.386, 16.43], [3.546, 9.411, 16.207], [6.12, 0.562, 14.691], [9.102, 9.26, 13.296], [5.784, 2.299, 15.555], [7.853, 0.169, 14.478]]}, "run_times": ["melt and quench of 2 cells with the learned potential PET-MAD, 64 runs (167 atoms): 3,317 to 6,830 s each on 4 vCPUs (AMD EPYC).", "r²SCAN relaxation, 128 runs (167 atoms): 148 to 882 s each on 16 vCPUs (AMD EPYC, Intel Xeon).", "HSE06 single point, 4 runs (167 atoms): 535 to 853 s each on 16 vCPUs (AMD EPYC, Intel Xeon)."]}